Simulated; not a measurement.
{"material": "amorphous Ta₀.₆Ba₀.₄O₁.₉ on GaN", "family": "amorphous insulators on GaN and silicon carbide", "design": {"channel": "GaN", "host": "Ta", "guest": "Ba", "share": 0.4, "nitrogen": 0}, "what": "one periodic stack of amorphous Ta₀.₆Ba₀.₄O₁.₉ and GaN(0001), with two interfaces", "formula": "Ba13Ga120Ta20H18N120O72", "method": "Quenched from the melt with the learned potential PET-MAD, and partly relaxed in r²SCAN with the channel's inner planes held. The barriers use this stack's line-up, HSE06 edges for the channel, and dielectric-dependent PBE0 edges for the vibrating glass. The channel is two mirrored halves, whose backs are capped with hydrogen and face each other across a gap.", "check_against_measurements": {"summary": "Barriers for holes were compared with 18 photoemission values from three groups, mostly of simple oxides on GaN. A change of insulator within one group's values was 0.63 eV off, against 1.03 eV for predicting no change, but among the metal oxides alone it was hardly better than predicting no change. Barriers for electrons failed the same check (1.6 eV off, no better than no change), and oxynitrides, the interface's own dipole and the other properties are unchecked.", "properties": {"barrier for holes": {"bar": "missed, with an error in a change of 0.63 eV, where 0.5 was allowed and predicting no change gives 1.03", "least_change_taken_as_resolved": "0.65 eV"}}, "failed": {"barrier for electrons": "an error in a change of 1.63 eV, against a bar of 0.50 and 1.60 for predicting no change"}}, "known_limit": "Against 12 measured cases on GaN and SiC, ten of this method's conduction edges were within about 0.8 eV, as often high as low. MgO's was about 3 eV too low, and that of an oxide of Al and Ti 1.5 eV too high. So a change in the barrier for electrons between insulators was no better than predicting none.", "caveats": ["By our own rule, a cell is partly crystallised if its cations' strongest Bragg peak is over half a perfect crystal's. Glassy ones have 0.15 to 0.4 of it, and some lie between.", "The hybrid's gaps of these glasses can miss those of real films by about 2 eV either way. Silica's is 9.9 eV against a measured 8.9 (Afanas'ev and Stesmans, 2000), and MgO's barriers on GaN are 2.3 eV for holes and 0.1 for electrons, against a measured 1.2 and 2.8 (Supardan and colleagues, 2019)."], "against_photoemission": "This very pair wasn't compared. In the check's Ta₂O₅ on GaN, the insulator's conduction edge over the channel's valence edge is 0.78 eV above one group's measured value, and the barrier for holes is 0.44 eV above one group's measured value. This design may miss by another amount.", "quench_ps": 13.8, "partly_crystallised": false, "strongest_bragg_peak_of_the_cations": 0.386, "barriers_ev": {"electrons": 2.515, "holes": 0.746}, "r2scan_gap_at_one_k_point_ev": 2.166, "largest_force_left_ev_angstrom": 0.083, "structure_from_learned_potential": {"lattice_angstrom": [[9.567, 5.524, 0.0], [-9.567, 5.524, 0.0], [0.0, 0.0, 47.269]], "sites_fractional": [["Ga", 0.0002, 0.5013, 0.595], ["Ga", 0.1618, 0.8292, 0.5943], ["Ga", 0.9979, 0.0025, 0.5961], ["Ga", 0.1788, 0.3424, 0.5964], ["Ga", 0.3276, 0.6702, 0.5916], ["Ga", 0.3323, 0.1655, 0.585], ["Ga", 0.5056, 0.4963, 0.5907], ["Ga", 0.6537, 0.8202, 0.5939], ["Ga", 0.4985, 0.9967, 0.5908], ["Ga", 0.671, 0.3325, 0.5938], ["Ga", 0.832, 0.6646, 0.5937], ["Ga", 0.8311, 0.1614, 0.5952], ["N", 0.1616, 0.6665, 0.5789], ["N", 0.3289, 0.9959, 0.5798], ["N", 0.1673, 0.171, 0.5804], ["N", 0.3394, 0.5049, 0.5793], ["N", 0.4968, 0.832, 0.5784], ["N", 0.5033, 0.3284, 0.5788], ["N", 0.6694, 0.6644, 0.5788], ["N", 0.8254, 0.9926, 0.5815], ["N", 0.6676, 0.1654, 0.5796], ["N", 0.8327, 0.4984, 0.58], ["N", 0.9982, 0.8357, 0.5809], ["N", 0.0027, 0.331, 0.5829], ["Ga", 0.1655, 0.6663, 0.5382], ["Ga", 0.3322, 0.997, 0.5375], ["Ga", 0.1638, 0.1673, 0.5383], ["Ga", 0.3334, 0.5003, 0.5385], ["Ga", 0.5001, 0.8324, 0.5378], ["Ga", 0.5027, 0.3346, 0.5371], ["Ga", 0.6682, 0.6674, 0.5381], ["Ga", 0.8319, 0.9988, 0.5397], ["Ga", 0.6679, 0.1672, 0.5386], ["Ga", 0.8339, 0.5003, 0.5389], ["Ga", 0.9995, 0.8338, 0.5394], ["Ga", 0.0004, 0.3332, 0.5401], ["N", 0.0, 0.5, 0.5251], ["N", 0.1667, 0.8333, 0.5251], ["N", 0.0, 0.0, 0.5251], ["N", 0.1667, 0.3333, 0.5251], ["N", 0.3333, 0.6667, 0.5251], ["N", 0.3333, 0.1667, 0.5251], ["N", 0.5, 0.5, 0.5251], ["N", 0.6667, 0.8333, 0.5251], ["N", 0.5, 0.0, 0.5251], ["N", 0.6667, 0.3333, 0.5251], ["N", 0.8333, 0.6667, 0.5251], ["N", 0.8333, 0.1667, 0.5251], ["Ga", 0.0, 0.5, 0.4837], ["Ga", 0.1667, 0.8333, 0.4837], ["Ga", 0.0, 0.0, 0.4837], ["Ga", 0.1667, 0.3333, 0.4837], ["Ga", 0.3333, 0.6667, 0.4837], ["Ga", 0.3333, 0.1667, 0.4837], ["Ga", 0.5, 0.5, 0.4837], ["Ga", 0.6667, 0.8333, 0.4837], ["Ga", 0.5, 0.0, 0.4837], ["Ga", 0.6667, 0.3333, 0.4837], ["Ga", 0.8333, 0.6667, 0.4837], ["Ga", 0.8333, 0.1667, 0.4837], ["N", 0.1667, 0.6667, 0.4701], ["N", 0.3333, 1.0, 0.4701], ["N", 0.1667, 0.1667, 0.4701], ["N", 0.3333, 0.5, 0.4701], ["N", 0.5, 0.8333, 0.4701], ["N", 0.5, 0.3333, 0.4701], ["N", 0.6667, 0.6667, 0.4701], ["N", 0.8333, 1.0, 0.4701], ["N", 0.6667, 0.1667, 0.4701], ["N", 0.8333, 0.5, 0.4701], ["N", 0.0, 0.8333, 0.4701], ["N", 1.0, 0.3333, 0.4701], ["Ga", 0.1667, 0.6667, 0.4287], ["Ga", 0.3333, 1.0, 0.4287], ["Ga", 0.1667, 0.1667, 0.4287], ["Ga", 0.3333, 0.5, 0.4287], ["Ga", 0.5, 0.8333, 0.4287], ["Ga", 0.5, 0.3333, 0.4287], ["Ga", 0.6667, 0.6667, 0.4287], ["Ga", 0.8333, 1.0, 0.4287], ["Ga", 0.6667, 0.1667, 0.4287], ["Ga", 0.8333, 0.5, 0.4287], ["Ga", 0.0, 0.8333, 0.4287], ["Ga", 1.0, 0.3333, 0.4287], ["N", 0.0, 0.5, 0.4152], ["N", 0.1667, 0.8333, 0.4152], ["N", 0.0, 0.0, 0.4152], ["N", 0.1667, 0.3333, 0.4152], ["N", 0.3333, 0.6667, 0.4152], ["N", 0.3333, 0.1667, 0.4152], ["N", 0.5, 0.5, 0.4152], ["N", 0.6667, 0.8333, 0.4152], ["N", 0.5, 0.0, 0.4152], ["N", 0.6667, 0.3333, 0.4152], ["N", 0.8333, 0.6667, 0.4152], ["N", 0.8333, 0.1667, 0.4152], ["Ga", 0.0, 0.5, 0.3738], ["Ga", 0.1667, 0.8333, 0.3738], ["Ga", 0.0, 0.0, 0.3738], ["Ga", 0.1667, 0.3333, 0.3738], ["Ga", 0.3333, 0.6667, 0.3738], ["Ga", 0.3333, 0.1667, 0.3738], ["Ga", 0.5, 0.5, 0.3738], ["Ga", 0.6667, 0.8333, 0.3738], ["Ga", 0.5, 0.0, 0.3738], ["Ga", 0.6667, 0.3333, 0.3738], ["Ga", 0.8333, 0.6667, 0.3738], ["Ga", 0.8333, 0.1667, 0.3738], ["N", 0.1667, 0.6667, 0.3603], ["N", 0.3333, 1.0, 0.3603], ["N", 0.1667, 0.1667, 0.3603], ["N", 0.3333, 0.5, 0.3603], ["N", 0.5, 0.8333, 0.3603], ["N", 0.5, 0.3333, 0.3603], ["N", 0.6667, 0.6667, 0.3603], ["N", 0.8333, 1.0, 0.3603], ["N", 0.6667, 0.1667, 0.3603], ["N", 0.8333, 0.5, 0.3603], ["N", 0.0, 0.8333, 0.3603], ["N", 1.0, 0.3333, 0.3603], ["H", 0.3333, 1.0, 0.3387], ["H", 0.1667, 0.1667, 0.3387], ["H", 0.3333, 0.5, 0.3387], ["H", 0.5, 0.8333, 0.3387], ["H", 0.6667, 0.6667, 0.3387], ["H", 0.6667, 0.1667, 0.3387], ["H", 0.8333, 0.5, 0.3387], ["H", 0.0, 0.8333, 0.3387], ["H", 1.0, 0.3333, 0.3387], ["Ga", 0.0017, 0.5048, 0.9996], ["Ga", 0.1659, 0.835, 0.0024], ["Ga", 0.0059, 0.0006, 0.0016], ["Ga", 0.1691, 0.3329, 0.999], ["Ga", 0.3332, 0.6698, 0.0014], ["Ga", 0.337, 0.17, 0.0002], ["Ga", 0.5027, 0.5006, 0.0005], ["Ga", 0.6651, 0.8269, 0.0011], ["Ga", 0.5059, 0.0027, 0.9974], ["Ga", 0.674, 0.341, 0.9986], ["Ga", 0.8362, 0.6738, 0.003], ["Ga", 0.8397, 0.1651, 0.9987], ["N", 0.1679, 0.668, 0.0141], ["N", 0.3388, 0.0021, 0.0121], ["N", 0.1711, 0.1702, 0.0145], ["N", 0.3337, 0.5017, 0.0129], ["N", 0.5, 0.8369, 0.0136], ["N", 0.5064, 0.336, 0.0135], ["N", 0.6647, 0.663, 0.0154], ["N", 0.8333, 0.9958, 0.0131], ["N", 0.6726, 0.1701, 0.0111], ["N", 0.8378, 0.5057, 0.014], ["N", 0.0048, 0.8375, 0.0164], ["N", 0.0029, 0.3367, 0.0123], ["Ga", 0.1665, 0.6663, 0.0553], ["Ga", 0.3349, 0.0008, 0.0544], ["Ga", 0.1676, 0.1674, 0.0552], ["Ga", 0.3332, 0.4997, 0.0547], ["Ga", 0.5, 0.8344, 0.0549], ["Ga", 0.5015, 0.3341, 0.0547], ["Ga", 0.6659, 0.6659, 0.0558], ["Ga", 0.8333, 0.9993, 0.0547], ["Ga", 0.6675, 0.1672, 0.0537], ["Ga", 0.8338, 0.5004, 0.055], ["Ga", 0.0006, 0.8342, 0.0564], ["Ga", 0.0006, 0.3338, 0.0542], ["N", 0.0, 0.5, 0.0685], ["N", 0.1667, 0.8333, 0.0685], ["N", 0.0, 0.0, 0.0685], ["N", 0.1667, 0.3333, 0.0685], ["N", 0.3333, 0.6667, 0.0685], ["N", 0.3333, 0.1667, 0.0685], ["N", 0.5, 0.5, 0.0685], ["N", 0.6667, 0.8333, 0.0685], ["N", 0.5, 0.0, 0.0685], ["N", 0.6667, 0.3333, 0.0685], ["N", 0.8333, 0.6667, 0.0685], ["N", 0.8333, 0.1667, 0.0685], ["Ga", 0.0, 0.5, 0.1099], ["Ga", 0.1667, 0.8333, 0.1099], ["Ga", 0.0, 0.0, 0.1099], ["Ga", 0.1667, 0.3333, 0.1099], ["Ga", 0.3333, 0.6667, 0.1099], ["Ga", 0.3333, 0.1667, 0.1099], ["Ga", 0.5, 0.5, 0.1099], ["Ga", 0.6667, 0.8333, 0.1099], ["Ga", 0.5, 0.0, 0.1099], ["Ga", 0.6667, 0.3333, 0.1099], ["Ga", 0.8333, 0.6667, 0.1099], ["Ga", 0.8333, 0.1667, 0.1099], ["N", 0.1667, 0.6667, 0.1234], ["N", 0.3333, 1.0, 0.1234], ["N", 0.1667, 0.1667, 0.1234], ["N", 0.3333, 0.5, 0.1234], ["N", 0.5, 0.8333, 0.1234], ["N", 0.5, 0.3333, 0.1234], ["N", 0.6667, 0.6667, 0.1234], ["N", 0.8333, 1.0, 0.1234], ["N", 0.6667, 0.1667, 0.1234], ["N", 0.8333, 0.5, 0.1234], ["N", 0.0, 0.8333, 0.1234], ["N", 1.0, 0.3333, 0.1234], ["Ga", 0.1667, 0.6667, 0.1648], ["Ga", 0.3333, 1.0, 0.1648], ["Ga", 0.1667, 0.1667, 0.1648], ["Ga", 0.3333, 0.5, 0.1648], ["Ga", 0.5, 0.8333, 0.1648], ["Ga", 0.5, 0.3333, 0.1648], ["Ga", 0.6667, 0.6667, 0.1648], ["Ga", 0.8333, 1.0, 0.1648], ["Ga", 0.6667, 0.1667, 0.1648], ["Ga", 0.8333, 0.5, 0.1648], ["Ga", 0.0, 0.8333, 0.1648], ["Ga", 1.0, 0.3333, 0.1648], ["N", 0.0, 0.5, 0.1784], ["N", 0.1667, 0.8333, 0.1784], ["N", 0.0, 0.0, 0.1784], ["N", 0.1667, 0.3333, 0.1784], ["N", 0.3333, 0.6667, 0.1784], ["N", 0.3333, 0.1667, 0.1784], ["N", 0.5, 0.5, 0.1784], ["N", 0.6667, 0.8333, 0.1784], ["N", 0.5, 0.0, 0.1784], ["N", 0.6667, 0.3333, 0.1784], ["N", 0.8333, 0.6667, 0.1784], ["N", 0.8333, 0.1667, 0.1784], ["Ga", 0.0, 0.5, 0.2198], ["Ga", 0.1667, 0.8333, 0.2198], ["Ga", 0.0, 0.0, 0.2198], ["Ga", 0.1667, 0.3333, 0.2198], ["Ga", 0.3333, 0.6667, 0.2198], ["Ga", 0.3333, 0.1667, 0.2198], ["Ga", 0.5, 0.5, 0.2198], ["Ga", 0.6667, 0.8333, 0.2198], ["Ga", 0.5, 0.0, 0.2198], ["Ga", 0.6667, 0.3333, 0.2198], ["Ga", 0.8333, 0.6667, 0.2198], ["Ga", 0.8333, 0.1667, 0.2198], ["N", 0.1667, 0.6667, 0.2333], ["N", 0.3333, 1.0, 0.2333], ["N", 0.1667, 0.1667, 0.2333], ["N", 0.3333, 0.5, 0.2333], ["N", 0.5, 0.8333, 0.2333], ["N", 0.5, 0.3333, 0.2333], ["N", 0.6667, 0.6667, 0.2333], ["N", 0.8333, 1.0, 0.2333], ["N", 0.6667, 0.1667, 0.2333], ["N", 0.8333, 0.5, 0.2333], ["N", 0.0, 0.8333, 0.2333], ["N", 1.0, 0.3333, 0.2333], ["H", 0.3333, 1.0, 0.2549], ["H", 0.1667, 0.1667, 0.2549], ["H", 0.3333, 0.5, 0.2549], ["H", 0.5, 0.8333, 0.2549], ["H", 0.6667, 0.6667, 0.2549], ["H", 0.6667, 0.1667, 0.2549], ["H", 0.8333, 0.5, 0.2549], ["H", 0.0, 0.8333, 0.2549], ["H", 1.0, 0.3333, 0.2549], ["O", 0.954, 0.5617, 0.6868], ["Ta", 0.1693, 0.7113, 0.934], ["Ba", 0.2169, 0.3508, 0.867], ["O", 0.6863, 0.4629, 0.8693], ["Ta", 0.5906, 0.0036, 0.8015], ["O", 0.4062, 0.8907, 0.7167], ["O", 0.6863, 0.5837, 0.7261], ["O", 0.6069, 0.1883, 0.7367], ["O", 0.0035, 0.7335, 0.7351], ["Ta", 0.023, 0.1576, 0.937], ["O", 0.7533, 0.4897, 0.8092], ["O", 0.1996, 0.198, 0.9149], ["O", 0.2383, 0.3919, 0.6337], ["O", 0.8565, 0.4518, 0.7554], ["Ta", 0.8599, 0.236, 0.8765], ["Ta", 0.3192, 0.1203, 0.8154], ["O", 0.5264, 0.9994, 0.9576], ["Ta", 0.481, 0.0767, 0.7105], ["O", 0.3314, 0.8097, 0.9119], ["O", 0.3169, 0.6657, 0.6302], ["O", 0.5548, 0.9247, 0.7668], ["Ba", 0.9465, 0.0005, 0.8083], ["O", 0.8481, 0.6348, 0.9227], ["Ba", 0.5864, 0.3777, 0.7654], ["O", 0.3174, 0.0888, 0.7213], ["O", 0.0533, 0.5701, 0.9098], ["O", 0.0083, 0.5325, 0.9603], ["O", 0.8986, 0.1149, 0.8569], ["O", 0.1354, 0.1812, 0.7036], ["Ba", 0.2559, 0.8622, 0.7647], ["O", 0.8192, 0.7767, 0.7754], ["Ta", 0.8403, 0.7507, 0.7382], ["O", 0.0095, 0.0421, 0.633], ["O", 0.496, 0.3251, 0.9093], ["O", 0.6697, 0.314, 0.633], ["O", 0.13, 0.8132, 0.9638], ["Ba", 0.6243, 0.4587, 0.6761], ["O", 0.9904, 0.2552, 0.908], ["O", 0.3149, 0.6044, 0.8488], ["O", 0.1635, 0.6099, 0.7467], ["O", 0.3681, 0.2019, 0.9624], ["Ta", 0.7305, 0.5836, 0.8388], ["Ba", 0.201, 0.0596, 0.6664], ["O", 0.4775, 0.4943, 0.9609], ["Ta", 0.5327, 0.9671, 0.9193], ["O", 0.1988, 0.9341, 0.82], ["Ba", 0.4187, 0.6451, 0.7362], ["Ta", 0.8525, 0.4753, 0.9321], ["O", 0.3073, 0.1429, 0.7759], ["O", 0.7728, 0.3328, 0.9048], ["O", 0.4906, 0.173, 0.6738], ["O", 0.8291, 0.6519, 0.6335], ["Ta", 0.4564, 0.6476, 0.9409], ["O", 0.783, 0.136, 0.7947], ["Ta", 0.9927, 0.5348, 0.7284], ["Ba", 0.8253, 0.1188, 0.7386], ["O", 0.2059, 0.1923, 0.8261], ["Ta", 0.574, 0.2619, 0.8779], ["O", 0.4447, 0.5807, 0.6807], ["Ba", 0.8017, 0.9007, 0.6652], ["Ba", 0.7473, 0.863, 0.8763], ["O", 0.4845, 0.0821, 0.8987], ["Ta", 0.6258, 0.1387, 0.6504], ["Ta", 0.4173, 0.5792, 0.643], ["O", 0.1068, 0.8287, 0.9139], ["O", 0.5935, 0.7525, 0.6304], ["O", 0.9269, 0.9583, 0.9183], ["O", 0.3557, 0.3749, 0.7407], ["O", 0.7201, 0.3873, 0.9608], ["O", 0.1483, 0.8229, 0.6334], ["O", 0.5086, 0.4787, 0.6293], ["O", 0.9855, 0.3697, 0.7161], ["Ta", 0.3656, 0.3202, 0.9346], ["O", 0.367, 0.4904, 0.9157], ["O", 0.7954, 0.1495, 0.6345], ["O", 0.4908, 0.9931, 0.6299], ["O", 0.8894, 0.7482, 0.8468], ["O", 0.6567, 0.0829, 0.6863], ["O", 0.6898, 0.2084, 0.8569], ["O", 0.8869, 0.1507, 0.9618], ["O", 0.0532, 0.0155, 0.9632], ["Ta", 0.99, 0.6834, 0.6543], ["O", 0.3932, 0.8296, 0.8146], ["O", 0.8462, 0.7485, 0.968], ["O", 0.3079, 0.6635, 0.9594], ["O", 0.5852, 0.6251, 0.8371], ["O", 0.4117, 0.5992, 0.7895], ["O", 0.1756, 0.3073, 0.9599], ["O", 0.8225, 0.8892, 0.7193], ["O", 0.5421, 0.7859, 0.9126], ["O", 0.0618, 0.1429, 0.7612], ["O", 0.0002, 0.5264, 0.6329], ["Ba", 0.9248, 0.3918, 0.8036], ["O", 0.5006, 0.1137, 0.8042], ["Ta", 0.4547, 0.6957, 0.822], ["Ta", 0.2187, 0.192, 0.7387], ["Ta", 0.9758, 0.8419, 0.9393], ["O", 0.5977, 0.7664, 0.9656], ["O", 0.985, 0.8186, 0.6769], ["O", 0.6385, 0.8834, 0.8253], ["Ba", 0.1832, 0.7488, 0.8589], ["Ba", 0.0279, 0.3455, 0.6655], ["O", 0.9855, 0.3965, 0.8575], ["O", 0.7095, 0.0546, 0.9032], ["O", 0.4391, 0.219, 0.8506]]}, "structure_after_r2scan": {"lattice_angstrom": [[9.567, 5.524, 0.0], [-9.567, 5.524, 0.0], [0.0, 0.0, 47.269]], "sites_fractional": [["Ga", 0.9998, 0.5027, 0.5956], ["Ga", 0.1615, 0.8296, 0.5946], ["Ga", 0.9969, 0.0029, 0.5959], ["Ga", 0.1772, 0.3421, 0.5968], ["Ga", 0.3268, 0.6704, 0.5919], ["Ga", 0.3326, 0.1664, 0.5853], ["Ga", 0.5047, 0.4966, 0.5911], ["Ga", 0.6527, 0.8199, 0.5941], ["Ga", 0.4983, 0.9971, 0.5909], ["Ga", 0.6712, 0.3329, 0.5937], ["Ga", 0.8314, 0.6648, 0.5938], ["Ga", 0.8306, 0.1618, 0.5956], ["N", 0.1611, 0.667, 0.579], ["N", 0.3287, 0.9963, 0.5797], ["N", 0.1675, 0.1716, 0.5803], ["N", 0.3385, 0.5048, 0.5794], ["N", 0.4962, 0.832, 0.5786], ["N", 0.5035, 0.3296, 0.5789], ["N", 0.6685, 0.6643, 0.579], ["N", 0.8238, 0.9926, 0.5815], ["N", 0.6674, 0.1657, 0.5795], ["N", 0.8328, 0.4993, 0.58], ["N", 0.9978, 0.8358, 0.5809], ["N", 0.0019, 0.332, 0.583], ["Ga", 0.1654, 0.6663, 0.5385], ["Ga", 0.3321, 0.997, 0.5377], ["Ga", 0.1639, 0.1676, 0.5384], ["Ga", 0.3333, 0.5005, 0.5387], ["Ga", 0.5, 0.8324, 0.538], ["Ga", 0.5027, 0.3348, 0.5374], ["Ga", 0.6681, 0.6674, 0.5383], ["Ga", 0.8313, 0.9988, 0.5399], ["Ga", 0.668, 0.1672, 0.5387], ["Ga", 0.834, 0.5006, 0.539], ["Ga", 0.9993, 0.8338, 0.5396], ["Ga", 0.0003, 0.3335, 0.5404], ["N", 0.0, 0.5, 0.5251], ["N", 0.1667, 0.8333, 0.5251], ["N", 0.0, 0.0, 0.5251], ["N", 0.1667, 0.3333, 0.5251], ["N", 0.3333, 0.6667, 0.5251], ["N", 0.3333, 0.1667, 0.5251], ["N", 0.5, 0.5, 0.5251], ["N", 0.6667, 0.8333, 0.5251], ["N", 0.5, 0.0, 0.5251], ["N", 0.6667, 0.3333, 0.5251], ["N", 0.8333, 0.6667, 0.5251], ["N", 0.8333, 0.1667, 0.5251], ["Ga", 0.0, 0.5, 0.4837], ["Ga", 0.1667, 0.8333, 0.4837], ["Ga", 0.0, 0.0, 0.4837], ["Ga", 0.1667, 0.3333, 0.4837], ["Ga", 0.3333, 0.6667, 0.4837], ["Ga", 0.3333, 0.1667, 0.4837], ["Ga", 0.5, 0.5, 0.4837], ["Ga", 0.6667, 0.8333, 0.4837], ["Ga", 0.5, 0.0, 0.4837], ["Ga", 0.6667, 0.3333, 0.4837], ["Ga", 0.8333, 0.6667, 0.4837], ["Ga", 0.8333, 0.1667, 0.4837], ["N", 0.1667, 0.6667, 0.4701], ["N", 0.3333, 1.0, 0.4701], ["N", 0.1667, 0.1667, 0.4701], ["N", 0.3333, 0.5, 0.4701], ["N", 0.5, 0.8333, 0.4701], ["N", 0.5, 0.3333, 0.4701], ["N", 0.6667, 0.6667, 0.4701], ["N", 0.8333, 1.0, 0.4701], ["N", 0.6667, 0.1667, 0.4701], ["N", 0.8333, 0.5, 0.4701], ["N", 0.0, 0.8333, 0.4701], ["N", 1.0, 0.3333, 0.4701], ["Ga", 0.1667, 0.6667, 0.4287], ["Ga", 0.3333, 1.0, 0.4287], ["Ga", 0.1667, 0.1667, 0.4287], ["Ga", 0.3333, 0.5, 0.4287], ["Ga", 0.5, 0.8333, 0.4287], ["Ga", 0.5, 0.3333, 0.4287], ["Ga", 0.6667, 0.6667, 0.4287], ["Ga", 0.8333, 1.0, 0.4287], ["Ga", 0.6667, 0.1667, 0.4287], ["Ga", 0.8333, 0.5, 0.4287], ["Ga", 0.0, 0.8333, 0.4287], ["Ga", 1.0, 0.3333, 0.4287], ["N", 0.0, 0.5, 0.4152], ["N", 0.1667, 0.8333, 0.4152], ["N", 0.0, 0.0, 0.4152], ["N", 0.1667, 0.3333, 0.4152], ["N", 0.3333, 0.6667, 0.4152], ["N", 0.3333, 0.1667, 0.4152], ["N", 0.5, 0.5, 0.4152], ["N", 0.6667, 0.8333, 0.4152], ["N", 0.5, 0.0, 0.4152], ["N", 0.6667, 0.3333, 0.4152], ["N", 0.8333, 0.6667, 0.4152], ["N", 0.8333, 0.1667, 0.4152], ["Ga", 0.0, 0.5, 0.3738], ["Ga", 0.1667, 0.8333, 0.3738], ["Ga", 0.0, 0.0, 0.3738], ["Ga", 0.1667, 0.3333, 0.3738], ["Ga", 0.3333, 0.6667, 0.3738], ["Ga", 0.3333, 0.1667, 0.3738], ["Ga", 0.5, 0.5, 0.3738], ["Ga", 0.6667, 0.8333, 0.3738], ["Ga", 0.5, 0.0, 0.3738], ["Ga", 0.6667, 0.3333, 0.3738], ["Ga", 0.8333, 0.6667, 0.3738], ["Ga", 0.8333, 0.1667, 0.3738], ["N", 0.1667, 0.6667, 0.3603], ["N", 0.3333, 1.0, 0.3603], ["N", 0.1667, 0.1667, 0.3603], ["N", 0.3333, 0.5, 0.3603], ["N", 0.5, 0.8333, 0.3603], ["N", 0.5, 0.3333, 0.3603], ["N", 0.6667, 0.6667, 0.3603], ["N", 0.8333, 1.0, 0.3603], ["N", 0.6667, 0.1667, 0.3603], ["N", 0.8333, 0.5, 0.3603], ["N", 0.0, 0.8333, 0.3603], ["N", 1.0, 0.3333, 0.3603], ["H", 0.3333, 1.0, 0.3387], ["H", 0.1667, 0.1667, 0.3387], ["H", 0.3333, 0.5, 0.3387], ["H", 0.5, 0.8333, 0.3387], ["H", 0.6667, 0.6667, 0.3387], ["H", 0.6667, 0.1667, 0.3387], ["H", 0.8333, 0.5, 0.3387], ["H", 0.0, 0.8333, 0.3387], ["H", 1.0, 0.3333, 0.3387], ["Ga", 0.9996, 0.5034, 0.9994], ["Ga", 0.164, 0.8336, 0.0021], ["Ga", 0.0042, 0.9994, 0.0015], ["Ga", 0.1671, 0.3313, 0.9988], ["Ga", 0.3315, 0.6686, 0.0012], ["Ga", 0.3353, 0.1688, 0.0001], ["Ga", 0.5009, 0.4995, 0.0004], ["Ga", 0.6635, 0.8255, 0.0008], ["Ga", 0.5042, 0.0016, 0.9977], ["Ga", 0.6724, 0.3397, 0.9987], ["Ga", 0.8342, 0.6723, 0.0031], ["Ga", 0.8378, 0.1638, 0.9987], ["N", 0.1662, 0.667, 0.014], ["N", 0.3369, 0.0008, 0.0122], ["N", 0.1695, 0.1691, 0.0144], ["N", 0.332, 0.5006, 0.0129], ["N", 0.4986, 0.8356, 0.0136], ["N", 0.5047, 0.3349, 0.0135], ["N", 0.6628, 0.6617, 0.0155], ["N", 0.8319, 0.9944, 0.0132], ["N", 0.6711, 0.1691, 0.0113], ["N", 0.8364, 0.5047, 0.014], ["N", 0.0035, 0.8366, 0.0163], ["N", 0.0015, 0.3358, 0.0123], ["Ga", 0.1662, 0.6663, 0.0551], ["Ga", 0.3345, 0.0005, 0.0543], ["Ga", 0.1673, 0.1674, 0.0551], ["Ga", 0.3329, 0.4996, 0.0545], ["Ga", 0.4997, 0.8342, 0.0548], ["Ga", 0.5013, 0.334, 0.0546], ["Ga", 0.6656, 0.6658, 0.0558], ["Ga", 0.833, 0.9991, 0.0546], ["Ga", 0.6673, 0.167, 0.0537], ["Ga", 0.8337, 0.5003, 0.055], ["Ga", 0.0005, 0.8341, 0.0563], ["Ga", 0.0005, 0.3338, 0.0541], ["N", 0.0, 0.5, 0.0685], ["N", 0.1667, 0.8333, 0.0685], ["N", 0.0, 0.0, 0.0685], ["N", 0.1667, 0.3333, 0.0685], ["N", 0.3333, 0.6667, 0.0685], ["N", 0.3333, 0.1667, 0.0685], ["N", 0.5, 0.5, 0.0685], ["N", 0.6667, 0.8333, 0.0685], ["N", 0.5, 0.0, 0.0685], ["N", 0.6667, 0.3333, 0.0685], ["N", 0.8333, 0.6667, 0.0685], ["N", 0.8333, 0.1667, 0.0685], ["Ga", 0.0, 0.5, 0.1099], ["Ga", 0.1667, 0.8333, 0.1099], ["Ga", 0.0, 0.0, 0.1099], ["Ga", 0.1667, 0.3333, 0.1099], ["Ga", 0.3333, 0.6667, 0.1099], ["Ga", 0.3333, 0.1667, 0.1099], ["Ga", 0.5, 0.5, 0.1099], ["Ga", 0.6667, 0.8333, 0.1099], ["Ga", 0.5, 0.0, 0.1099], ["Ga", 0.6667, 0.3333, 0.1099], ["Ga", 0.8333, 0.6667, 0.1099], ["Ga", 0.8333, 0.1667, 0.1099], ["N", 0.1667, 0.6667, 0.1234], ["N", 0.3333, 1.0, 0.1234], ["N", 0.1667, 0.1667, 0.1234], ["N", 0.3333, 0.5, 0.1234], ["N", 0.5, 0.8333, 0.1234], ["N", 0.5, 0.3333, 0.1234], ["N", 0.6667, 0.6667, 0.1234], ["N", 0.8333, 1.0, 0.1234], ["N", 0.6667, 0.1667, 0.1234], ["N", 0.8333, 0.5, 0.1234], ["N", 0.0, 0.8333, 0.1234], ["N", 1.0, 0.3333, 0.1234], ["Ga", 0.1667, 0.6667, 0.1648], ["Ga", 0.3333, 1.0, 0.1648], ["Ga", 0.1667, 0.1667, 0.1648], ["Ga", 0.3333, 0.5, 0.1648], ["Ga", 0.5, 0.8333, 0.1648], ["Ga", 0.5, 0.3333, 0.1648], ["Ga", 0.6667, 0.6667, 0.1648], ["Ga", 0.8333, 1.0, 0.1648], ["Ga", 0.6667, 0.1667, 0.1648], ["Ga", 0.8333, 0.5, 0.1648], ["Ga", 0.0, 0.8333, 0.1648], ["Ga", 1.0, 0.3333, 0.1648], ["N", 0.0, 0.5, 0.1784], ["N", 0.1667, 0.8333, 0.1784], ["N", 0.0, 0.0, 0.1784], ["N", 0.1667, 0.3333, 0.1784], ["N", 0.3333, 0.6667, 0.1784], ["N", 0.3333, 0.1667, 0.1784], ["N", 0.5, 0.5, 0.1784], ["N", 0.6667, 0.8333, 0.1784], ["N", 0.5, 0.0, 0.1784], ["N", 0.6667, 0.3333, 0.1784], ["N", 0.8333, 0.6667, 0.1784], ["N", 0.8333, 0.1667, 0.1784], ["Ga", 0.0, 0.5, 0.2198], ["Ga", 0.1667, 0.8333, 0.2198], ["Ga", 0.0, 0.0, 0.2198], ["Ga", 0.1667, 0.3333, 0.2198], ["Ga", 0.3333, 0.6667, 0.2198], ["Ga", 0.3333, 0.1667, 0.2198], ["Ga", 0.5, 0.5, 0.2198], ["Ga", 0.6667, 0.8333, 0.2198], ["Ga", 0.5, 0.0, 0.2198], ["Ga", 0.6667, 0.3333, 0.2198], ["Ga", 0.8333, 0.6667, 0.2198], ["Ga", 0.8333, 0.1667, 0.2198], ["N", 0.1667, 0.6667, 0.2333], ["N", 0.3333, 1.0, 0.2333], ["N", 0.1667, 0.1667, 0.2333], ["N", 0.3333, 0.5, 0.2333], ["N", 0.5, 0.8333, 0.2333], ["N", 0.5, 0.3333, 0.2333], ["N", 0.6667, 0.6667, 0.2333], ["N", 0.8333, 1.0, 0.2333], ["N", 0.6667, 0.1667, 0.2333], ["N", 0.8333, 0.5, 0.2333], ["N", 0.0, 0.8333, 0.2333], ["N", 1.0, 0.3333, 0.2333], ["H", 0.3333, 1.0, 0.2549], ["H", 0.1667, 0.1667, 0.2549], ["H", 0.3333, 0.5, 0.2549], ["H", 0.5, 0.8333, 0.2549], ["H", 0.6667, 0.6667, 0.2549], ["H", 0.6667, 0.1667, 0.2549], ["H", 0.8333, 0.5, 0.2549], ["H", 0.0, 0.8333, 0.2549], ["H", 1.0, 0.3333, 0.2549], ["O", 0.9436, 0.5678, 0.6873], ["Ta", 0.1595, 0.7047, 0.9338], ["Ba", 0.2062, 0.3559, 0.8668], ["O", 0.673, 0.4524, 0.8678], ["Ta", 0.5704, 0.9945, 0.8014], ["O", 0.3911, 0.8896, 0.7153], ["O", 0.6738, 0.5855, 0.7251], ["O", 0.5937, 0.1824, 0.7369], ["O", 0.9879, 0.7355, 0.7357], ["Ta", 0.0166, 0.1533, 0.937], ["O", 0.6847, 0.4782, 0.8075], ["O", 0.1914, 0.1933, 0.9147], ["O", 0.2359, 0.3931, 0.6339], ["O", 0.8474, 0.4579, 0.7578], ["Ta", 0.8483, 0.2271, 0.8772], ["Ta", 0.3089, 0.1226, 0.8144], ["O", 0.5193, 0.9947, 0.9582], ["Ta", 0.4729, 0.0762, 0.7095], ["O", 0.3222, 0.8021, 0.9123], ["O", 0.3155, 0.6677, 0.6305], ["O", 0.5315, 0.913, 0.7669], ["Ba", 0.9367, 0.0, 0.8083], ["O", 0.8401, 0.6309, 0.9228], ["Ba", 0.5605, 0.374, 0.7615], ["O", 0.3103, 0.0954, 0.7197], ["O", 0.0406, 0.5625, 0.9098], ["O", 0.002, 0.5294, 0.9602], ["O", 0.8877, 0.1068, 0.8575], ["O", 0.1205, 0.1805, 0.7015], ["Ba", 0.2419, 0.8652, 0.7634], ["O", 0.7974, 0.7789, 0.7747], ["Ta", 0.8249, 0.7532, 0.738], ["O", 0.0069, 0.0493, 0.6323], ["O", 0.4891, 0.3196, 0.9095], ["O", 0.6682, 0.3161, 0.6326], ["O", 0.1238, 0.8089, 0.9636], ["Ba", 0.6285, 0.4645, 0.6752], ["O", 0.9815, 0.2511, 0.9085], ["O", 0.284, 0.6068, 0.8503], ["O", 0.1542, 0.614, 0.7444], ["O", 0.361, 0.1974, 0.9623], ["Ta", 0.6881, 0.5739, 0.839], ["Ba", 0.2002, 0.068, 0.6647], ["O", 0.471, 0.489, 0.9611], ["Ta", 0.5229, 0.9611, 0.9198], ["O", 0.1806, 0.938, 0.8184], ["Ba", 0.4113, 0.6498, 0.7375], ["Ta", 0.8448, 0.4706, 0.9316], ["O", 0.2978, 0.1457, 0.7746], ["O", 0.7611, 0.3271, 0.9046], ["O", 0.4888, 0.178, 0.6731], ["O", 0.8275, 0.6545, 0.6335], ["Ta", 0.4491, 0.642, 0.9411], ["O", 0.7638, 0.1211, 0.795], ["Ta", 0.9775, 0.5357, 0.7293], ["Ba", 0.8108, 0.1178, 0.7394], ["O", 0.202, 0.2006, 0.8251], ["Ta", 0.5608, 0.2519, 0.878], ["O", 0.4372, 0.5806, 0.6811], ["Ba", 0.7996, 0.9098, 0.6653], ["Ba", 0.7352, 0.8585, 0.8766], ["O", 0.4723, 0.0733, 0.8989], ["Ta", 0.6233, 0.1407, 0.6503], ["Ta", 0.4146, 0.5804, 0.6434], ["O", 0.0967, 0.822, 0.9135], ["O", 0.5926, 0.7533, 0.6306], ["O", 0.9183, 0.9541, 0.9186], ["O", 0.3308, 0.374, 0.74], ["O", 0.716, 0.3827, 0.961], ["O", 0.1485, 0.8277, 0.6334], ["O", 0.5056, 0.4789, 0.6297], ["O", 0.9594, 0.3666, 0.7162], ["Ta", 0.358, 0.3155, 0.9345], ["O", 0.3612, 0.4863, 0.9157], ["O", 0.7937, 0.1519, 0.6346], ["O", 0.489, 0.995, 0.6298], ["O", 0.8546, 0.7357, 0.8442], ["O", 0.6489, 0.082, 0.6863], ["O", 0.6781, 0.1991, 0.8567], ["O", 0.881, 0.1468, 0.9619], ["O", 0.048, 0.0119, 0.9631], ["Ta", 0.9886, 0.6887, 0.6545], ["O", 0.3706, 0.8299, 0.8151], ["O", 0.8414, 0.7448, 0.9683], ["O", 0.3007, 0.6578, 0.9597], ["O", 0.5443, 0.6163, 0.8436], ["O", 0.3913, 0.5956, 0.7916], ["O", 0.1698, 0.3041, 0.9599], ["O", 0.8059, 0.8893, 0.7184], ["O", 0.534, 0.7819, 0.9132], ["O", 0.0444, 0.1254, 0.7593], ["O", 0.999, 0.5298, 0.6333], ["Ba", 0.8463, 0.3689, 0.8089], ["O", 0.4925, 0.1159, 0.8037], ["Ta", 0.427, 0.6929, 0.8239], ["Ta", 0.2033, 0.1887, 0.7369], ["Ta", 0.9686, 0.8376, 0.9392], ["O", 0.5914, 0.7609, 0.9658], ["O", 0.9842, 0.8271, 0.6759], ["O", 0.6127, 0.8757, 0.8269], ["Ba", 0.1595, 0.7517, 0.8584], ["Ba", 0.0281, 0.3475, 0.6673], ["O", 0.9685, 0.3866, 0.8577], ["O", 0.6995, 0.0498, 0.9038], ["O", 0.424, 0.2057, 0.8512]]}, "definitions": "The barrier for holes is the channel's valence edge less the insulator's, and that for electrons is the insulator's conduction edge less the channel's. By our own rule, the glass's valence edge passes over one filled level for every 20 anions, which in oxides usually puts it 0.2 to 0.7 eV under the highest, and with nitrogen can put it further. Its conduction edge passes over up to as many empty levels that are spread over fewer than ten atoms.", "run_times": ["r²SCAN and HSE06 on the channel's crystal (4 atoms): 11 s on 16 vCPUs (Intel Xeon).", "melt, quench and vibrations of the glass with PET-MAD, 6 runs (96 atoms): 1,093 to 2,024 s each on 4 vCPUs (AMD EPYC, Intel Xeon).", "r²SCAN relaxation of the glass in the DFT code, 6 runs (96 atoms): 195 to 939 s each on 16 vCPUs (AMD EPYC, Intel Xeon).", "levels of the glass in the DFT code, once with HSE06 and twice with dielectric-dependent PBE0, 6 runs (96 atoms): 274 to 909 s each on 16 vCPUs (AMD EPYC, Intel Xeon).", "melt and quench of the insulator on the channel with PET-MAD, 10 runs (273 atoms): 999 to 2,348 s each on 16 vCPUs (AMD EPYC, Intel Xeon).", "r²SCAN relaxation of the stack in the DFT code, 10 runs (363 atoms): 420 to 956 s each on 16 vCPUs (AMD EPYC, Intel Xeon)."]}